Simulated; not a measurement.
{"material": "amorphous Zn₀.₇Al₀.₃O₁.₁₅ on GaN", "family": "amorphous insulators on GaN and silicon carbide", "design": {"channel": "GaN", "host": "Zn", "guest": "Al", "share": 0.3, "nitrogen": 0}, "what": "one cell of amorphous Zn₀.₇Al₀.₃O₁.₁₅", "formula": "Al18Zn42O69", "method": "Quenched from the melt with the learned potential PET-MAD, which also gave the vibrations, and relaxed with its cell in r²SCAN (our DFT code). The gap with vibrations is from one snapshot, so its difference from the gap at rest is noisy. A gap is at Γ. It passes over one filled level for every 20 anions, and up to as many empty ones that are spread over fewer than ten atoms. The optical permittivity is from r²SCAN in VASP.", "check_against_measurements": {"summary": "Barriers for holes were compared with 18 photoemission values from three groups, mostly of simple oxides on GaN. A change of insulator within one group's values was 0.63 eV off, against 1.03 eV for predicting no change, but among the metal oxides alone it was hardly better than predicting no change. Barriers for electrons failed the same check (1.6 eV off, no better than no change), and oxynitrides, the interface's own dipole and the other properties are unchecked.", "properties": {"barrier for holes": {"bar": "missed, with an error in a change of 0.63 eV, where 0.5 was allowed and predicting no change gives 1.03", "least_change_taken_as_resolved": "0.65 eV"}}, "failed": {"barrier for electrons": "an error in a change of 1.63 eV, against a bar of 0.50 and 1.60 for predicting no change"}}, "known_limit": "Against 12 measured cases on GaN and SiC, ten of this method's conduction edges were within about 0.8 eV, as often high as low. MgO's was about 3 eV too low, and that of an oxide of Al and Ti 1.5 eV too high. So a change in the barrier for electrons between insulators was no better than predicting none.", "caveats": ["By our own rule, a cell is partly crystallised if its cations' strongest Bragg peak is over half a perfect crystal's. Glassy ones have 0.15 to 0.4 of it, and some lie between.", "The hybrid's gaps of these glasses can miss those of real films by about 2 eV either way. Silica's is 9.9 eV against a measured 8.9 (Afanas'ev and Stesmans, 2000), and MgO's barriers on GaN are 2.3 eV for holes and 0.1 for electrons, against a measured 1.2 and 2.8 (Supardan and colleagues, 2019)."], "quench_ps": 15.3, "partly_crystallised": false, "density_g_cm3": 4.321, "optical_permittivity_zz": 3.258, "gap_ev": {"r2scan": 2.146, "hse06": 3.373, "dielectric_dependent_pbe0": 4.669, "dielectric_dependent_pbe0_with_vibrations": 4.543}, "cations": {"Al": {"anions_around": 4.111, "median_bond_angstrom": 1.765}, "Zn": {"anions_around": 3.857, "median_bond_angstrom": 1.965}}, "largest_force_left_ev_angstrom": 0.028, "structure_from_learned_potential": {"lattice_angstrom": [[11.858, 0.0, 0.0], [0.0, 11.858, 0.0], [0.0, 0.0, 11.858]], "sites_fractional": [["O", 0.9857, 0.8183, 0.6642], ["O", 0.5504, 0.4, 0.33], ["Al", 0.0602, 0.9242, 0.7409], ["O", 0.8547, 0.4887, 0.9577], ["O", 0.3846, 0.7575, 0.6364], ["Zn", 0.4636, 0.2058, 0.2195], ["O", 0.9364, 0.1262, 0.5043], ["Zn", 0.4543, 0.0444, 0.8172], ["O", 0.8185, 0.0511, 0.0515], ["Al", 0.7081, 0.2563, 0.6172], ["O", 0.6806, 0.1159, 0.5754], ["Zn", 0.1145, 0.3425, 0.9556], ["O", 0.8139, 0.0936, 0.7781], ["Al", 0.6826, 0.3844, 0.398], ["O", 0.7652, 0.5036, 0.3769], ["Al", 0.8828, 0.2721, 0.2778], ["O", 0.3569, 0.8387, 0.3367], ["Zn", 0.7658, 0.0488, 0.2071], ["Zn", 0.9207, 0.5175, 0.4052], ["O", 0.0007, 0.6244, 0.485], ["Al", 0.2402, 0.7669, 0.6685], ["Al", 0.3903, 0.3788, 0.9962], ["Al", 0.0278, 0.7966, 0.9553], ["Al", 0.2473, 0.3642, 0.6019], ["O", 0.2306, 0.6497, 0.7647], ["O", 0.9699, 0.2742, 0.9729], ["Zn", 0.9854, 0.9603, 0.283], ["O", 0.6114, 0.7261, 0.6567], ["O", 0.9456, 0.6926, 0.8918], ["Zn", 0.144, 0.3459, 0.3537], ["Al", 0.1853, 0.0958, 0.2063], ["O", 0.4542, 0.1634, 0.3878], ["O", 0.6297, 0.3492, 0.5318], ["O", 0.6294, 0.757, 0.3269], ["O", 0.6975, 0.014, 0.3548], ["O", 0.8536, 0.3016, 0.6216], ["Zn", 0.2284, 0.6181, 0.9349], ["O", 0.8503, 0.8783, 0.2497], ["Zn", 0.9633, 0.134, 0.0671], ["Al", 0.6189, 0.598, 0.7367], ["Zn", 0.2112, 0.8631, 0.4145], ["Zn", 0.6082, 0.766, 0.166], ["O", 0.3368, 0.0987, 0.1816], ["Zn", 0.2455, 0.041, 0.6623], ["Zn", 0.6063, 0.0556, 0.0465], ["Zn", 0.6111, 0.8088, 0.8612], ["Zn", 0.7298, 0.5888, 0.001], ["O", 0.473, 0.317, 0.886], ["O", 0.9867, 0.5041, 0.751], ["O", 0.476, 0.65, 0.1549], ["O", 0.9223, 0.1307, 0.2434], ["O", 0.9967, 0.9171, 0.8742], ["O", 0.1463, 0.2997, 0.5191], ["Zn", 0.2755, 0.1249, 0.0076], ["Al", 0.989, 0.7731, 0.5175], ["Zn", 0.2967, 0.1405, 0.4207], ["O", 0.2134, 0.3625, 0.747], ["O", 0.5444, 0.9294, 0.7443], ["O", 0.2308, 0.0169, 0.498], ["O", 0.0002, 0.8175, 0.0993], ["Zn", 0.7947, 0.5162, 0.2118], ["O", 0.8448, 0.3528, 0.1591], ["Zn", 0.7466, 0.6814, 0.5652], ["O", 0.2042, 0.8932, 0.7318], ["Zn", 0.0772, 0.5952, 0.2442], ["Zn", 0.5681, 0.0602, 0.457], ["Zn", 0.8401, 0.9941, 0.9049], ["O", 0.1418, 0.9531, 0.2277], ["Zn", 0.3407, 0.7111, 0.2162], ["Zn", 0.475, 0.3195, 0.4478], ["O", 0.1264, 0.1256, 0.0753], ["Al", 0.877, 0.7599, 0.1641], ["O", 0.1029, 0.5068, 0.9502], ["O", 0.5249, 0.9146, 0.5148], ["O", 0.5932, 0.1033, 0.8932], ["O", 0.3687, 0.0119, 0.9502], ["O", 0.4573, 0.3513, 0.1257], ["O", 0.7614, 0.2623, 0.3634], ["O", 0.18, 0.7155, 0.2299], ["Zn", 0.7905, 0.1132, 0.4408], ["O", 0.3862, 0.3205, 0.5785], ["Zn", 0.8714, 0.7806, 0.7731], ["Zn", 0.5034, 0.8164, 0.3923], ["Zn", 0.1444, 0.5135, 0.7305], ["Zn", 0.3933, 0.9527, 0.2234], ["O", 0.7506, 0.7263, 0.0919], ["O", 0.6613, 0.4902, 0.1225], ["O", 0.1722, 0.7502, 0.535], ["O", 0.5292, 0.9187, 0.112], ["Al", 0.5104, 0.8343, 0.6361], ["Zn", 0.6807, 0.0203, 0.7292], ["O", 0.1667, 0.7614, 0.9858], ["Al", 0.9726, 0.5472, 0.8921], ["O", 0.4998, 0.5191, 0.7086], ["O", 0.713, 0.3004, 0.9698], ["Al", 0.6099, 0.2504, 0.879], ["O", 0.3114, 0.8524, 0.1137], ["O", 0.1711, 0.5011, 0.3326], ["O", 0.0669, 0.0579, 0.6783], ["Al", 0.8478, 0.3489, 0.0079], ["Zn", 0.0669, 0.0343, 0.5041], ["O", 0.8359, 0.7846, 0.4956], ["Al", 0.1597, 0.8262, 0.1314], ["O", 0.9718, 0.359, 0.3636], ["O", 0.2686, 0.2894, 0.9737], ["Zn", 0.7497, 0.8554, 0.378], ["O", 0.9213, 0.6239, 0.2195], ["Zn", 0.8587, 0.4491, 0.6816], ["Zn", 0.9852, 0.2841, 0.5138], ["Zn", 0.3668, 0.591, 0.6701], ["Zn", 0.515, 0.4978, 0.2047], ["Zn", 0.9218, 0.1328, 0.6754], ["Zn", 0.642, 0.3217, 0.1197], ["O", 0.7536, 0.8696, 0.8288], ["Zn", 0.5056, 0.3627, 0.6826], ["O", 0.4661, 0.7837, 0.9266], ["O", 0.6152, 0.1655, 0.1651], ["Zn", 0.3219, 0.2636, 0.8105], ["Al", 0.4123, 0.8876, 0.013], ["O", 0.6383, 0.2877, 0.7408], ["O", 0.0365, 0.8887, 0.4285], ["O", 0.6239, 0.6286, 0.8824], ["Zn", 0.4783, 0.6299, 0.9789], ["O", 0.3519, 0.131, 0.7318], ["O", 0.3592, 0.5224, 0.9722], ["O", 0.2476, 0.5128, 0.5825], ["O", 0.1786, 0.1918, 0.3175], ["O", 0.748, 0.5602, 0.6731], ["Zn", 0.1644, 0.5936, 0.469]]}, "structure_after_r2scan": {"lattice_angstrom": [[11.737, -0.021, 0.013], [-0.021, 11.477, 0.138], [0.013, 0.138, 12.37]], "sites_fractional": [["O", 0.9823, 0.8247, 0.6655], ["O", 0.547, 0.3991, 0.3255], ["Al", 0.0593, 0.9315, 0.7404], ["O", 0.8554, 0.4917, 0.9618], ["O", 0.3791, 0.7562, 0.6388], ["Zn", 0.4718, 0.1985, 0.2181], ["O", 0.9368, 0.1284, 0.5049], ["Zn", 0.4547, 0.041, 0.8232], ["O", 0.8106, 0.0422, 0.0497], ["Al", 0.705, 0.2564, 0.6137], ["O", 0.6824, 0.1117, 0.5735], ["Zn", 0.1105, 0.3318, 0.9774], ["O", 0.8162, 0.1029, 0.7725], ["Al", 0.679, 0.3829, 0.3932], ["O", 0.7591, 0.5057, 0.3616], ["Al", 0.8793, 0.2734, 0.2737], ["O", 0.3529, 0.8352, 0.3384], ["Zn", 0.7608, 0.0486, 0.2132], ["Zn", 0.9091, 0.5381, 0.3951], ["O", 0.9984, 0.6233, 0.4862], ["Al", 0.2348, 0.7643, 0.675], ["Al", 0.3929, 0.3772, 0.9974], ["Al", 0.0293, 0.8041, 0.9531], ["Al", 0.2433, 0.3593, 0.5963], ["O", 0.2301, 0.6438, 0.7701], ["O", 0.9624, 0.266, 0.9747], ["Zn", 0.9883, 0.9579, 0.2909], ["O", 0.6072, 0.7245, 0.6624], ["O", 0.9519, 0.6956, 0.8897], ["Zn", 0.1433, 0.3432, 0.358], ["Al", 0.1848, 0.1004, 0.2099], ["O", 0.46, 0.1565, 0.3795], ["O", 0.6258, 0.3485, 0.5245], ["O", 0.6256, 0.7545, 0.3208], ["O", 0.6992, 0.0076, 0.3592], ["O", 0.8502, 0.3075, 0.615], ["Zn", 0.2288, 0.6217, 0.9366], ["O", 0.853, 0.8751, 0.2507], ["Zn", 0.958, 0.1284, 0.0757], ["Al", 0.618, 0.5922, 0.7424], ["Zn", 0.2205, 0.8631, 0.4321], ["Zn", 0.6083, 0.7681, 0.1662], ["O", 0.3361, 0.1011, 0.182], ["Zn", 0.2514, 0.0484, 0.6667], ["Zn", 0.6295, 0.0538, 0.04], ["Zn", 0.6077, 0.8119, 0.8561], ["Zn", 0.729, 0.5943, 0.9972], ["O", 0.4756, 0.3142, 0.894], ["O", 0.9896, 0.4987, 0.7613], ["O", 0.4739, 0.6512, 0.1543], ["O", 0.9185, 0.1276, 0.2412], ["O", 0.9971, 0.9269, 0.8703], ["O", 0.1335, 0.3067, 0.5184], ["Zn", 0.2755, 0.1261, 0.0175], ["Al", 0.9944, 0.7765, 0.5241], ["Zn", 0.3046, 0.1336, 0.4191], ["O", 0.219, 0.3494, 0.7362], ["O", 0.5406, 0.9316, 0.7383], ["O", 0.2392, 0.0175, 0.5094], ["O", 0.9982, 0.8212, 0.0909], ["Zn", 0.7896, 0.5156, 0.2036], ["O", 0.84, 0.3489, 0.1539], ["Zn", 0.7498, 0.6978, 0.5867], ["O", 0.2033, 0.8949, 0.7347], ["Zn", 0.0783, 0.5868, 0.2499], ["Zn", 0.572, 0.0562, 0.4574], ["Zn", 0.8389, 0.0064, 0.9008], ["O", 0.1367, 0.9542, 0.2191], ["Zn", 0.3377, 0.7082, 0.2162], ["Zn", 0.4672, 0.3191, 0.4356], ["O", 0.1252, 0.1471, 0.0869], ["Al", 0.8787, 0.7618, 0.1611], ["O", 0.105, 0.5015, 0.9523], ["O", 0.5214, 0.9074, 0.5131], ["O", 0.5998, 0.0968, 0.891], ["O", 0.3668, 0.0168, 0.9525], ["O", 0.4573, 0.347, 0.1238], ["O", 0.7615, 0.2598, 0.3623], ["O", 0.1772, 0.7087, 0.2158], ["Zn", 0.7931, 0.1055, 0.4428], ["O", 0.3788, 0.3083, 0.56], ["Zn", 0.8721, 0.7817, 0.7763], ["Zn", 0.503, 0.8119, 0.393], ["Zn", 0.15, 0.4993, 0.7452], ["Zn", 0.395, 0.9501, 0.2242], ["O", 0.7515, 0.7268, 0.0929], ["O", 0.6575, 0.4918, 0.1145], ["O", 0.1645, 0.751, 0.547], ["O", 0.5319, 0.9224, 0.1139], ["Al", 0.5059, 0.835, 0.636], ["Zn", 0.6833, 0.0207, 0.7277], ["O", 0.1696, 0.7703, 0.9846], ["Al", 0.9753, 0.5453, 0.8945], ["O", 0.5011, 0.5077, 0.709], ["O", 0.7101, 0.3004, 0.963], ["Al", 0.6105, 0.2496, 0.8707], ["O", 0.3128, 0.8553, 0.1162], ["O", 0.179, 0.503, 0.3408], ["O", 0.0718, 0.0683, 0.6757], ["Al", 0.8437, 0.3469, 0.0084], ["Zn", 0.0742, 0.0433, 0.5084], ["O", 0.8384, 0.7883, 0.4988], ["Al", 0.1585, 0.8282, 0.1267], ["O", 0.9701, 0.3646, 0.3513], ["O", 0.269, 0.2905, 0.9708], ["Zn", 0.7528, 0.8423, 0.3751], ["O", 0.9217, 0.6224, 0.2223], ["Zn", 0.8645, 0.4499, 0.6861], ["Zn", 0.9714, 0.2957, 0.5], ["Zn", 0.3679, 0.5865, 0.6733], ["Zn", 0.5134, 0.4955, 0.2007], ["Zn", 0.9244, 0.1419, 0.6696], ["Zn", 0.6372, 0.3204, 0.1068], ["O", 0.7528, 0.8741, 0.8259], ["Zn", 0.5, 0.3535, 0.6577], ["O", 0.4691, 0.7911, 0.933], ["O", 0.6238, 0.16, 0.1619], ["Zn", 0.3289, 0.2659, 0.8172], ["Al", 0.4156, 0.8929, 0.0195], ["O", 0.6306, 0.2831, 0.7327], ["O", 0.0434, 0.8945, 0.432], ["O", 0.6209, 0.6269, 0.881], ["Zn", 0.481, 0.6326, 0.9848], ["O", 0.3626, 0.1363, 0.7325], ["O", 0.3604, 0.5245, 0.9746], ["O", 0.2519, 0.5129, 0.585], ["O", 0.1796, 0.1843, 0.3259], ["O", 0.7546, 0.5671, 0.6876], ["Zn", 0.1613, 0.587, 0.4763]]}, "run_times": ["r²SCAN and HSE06 on the channel's crystal in our DFT code (4 atoms): 11 s on 16 vCPUs (Intel Xeon).", "melt, quench and vibrations of the glass with PET-MAD, 6 runs (129 atoms): 1,602 to 2,040 s each on 4 vCPUs (AMD EPYC, Intel Xeon).", "r²SCAN relaxation of the glass in our DFT code, 6 runs (129 atoms): 251 to 1,633 s each on 16 vCPUs (Intel Xeon).", "levels of the glass in our DFT code, once with HSE06 and twice with dielectric-dependent PBE0, 6 runs (129 atoms): 436 to 1,385 s each on 16 vCPUs (Intel Xeon).", "melt and quench of the insulator on the channel with PET-MAD, 10 runs (319 atoms): 819 to 1,285 s each on 16 vCPUs (AMD EPYC, Intel Xeon).", "r²SCAN relaxation of the stack in our DFT code, 10 runs (409 atoms): 409 to 1,229 s each on 16 vCPUs (Intel Xeon)."]}